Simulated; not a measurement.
{"formula": "ZrCoBC", "space_group": "P4/nmm", "property": "magnetic ground state among collinear orders", "method": {"name": "r²SCAN", "program": "dft", "known_error": "On metals of V to Ni other than oxides and halides in our tests, it told rightly whether a magnet has a net moment or is an antiferromagnet in 82 of 96, made strong magnets' net moments 14% too large on average, and gave moments to 13 of 22 that have no magnetic order. Its competing phases and elements may have used any of our builds. Put on one zero, their energies agreed within 0.13 meV per atom in nine of ten, but about one magnetic run in fifty ended in another state."}, "notes": ["The moments are spins alone, and a site's is that within a sphere whose radius is about 0.4 of its atom's shortest bond.", "Moments that are too large can reverse the polarisation's sign, as they do in iron.", "r²SCAN puts the magnetic metals Cr, Fe and Co too low in energy beside many of their compounds, so one that has been made can seem unstable, most of all where that element is among its competing phases.", "In our tests r²SCAN made most magnetic metals' net moments too large, a few by over half. A weak moment can be several times too large, and even a large one may not be real."], "caution": "Some of these results are doubtful; see the notes after them.", "values": {"magnetic_order": "ferromagnetic", "kind_of_order_is_decided_in_this_method": false, "net_moment_μB_per_formula_unit": 0.1, "magnetisation_T": 0.027, "site_moments_μB": {"Co": 0.13}, "spin_polarisation_at_fermi_level_percent": -28, "list_of_orders": [{"order": "parallel spins", "energy_meV_per_magnetic_atom": 0}, {"order": "no moments", "energy_meV_per_magnetic_atom": 2.8}]}, "structure": {"origin_choice": 2, "cell": {"a": 3.373, "c": 7.413}, "sites": [["Zr", "2c", 0.25, 0.25, 0.3395], ["Co", "2a", 0.75, 0.25, 0], ["B", "2c", 0.25, 0.25, 0.8496], ["C", "2c", 0.25, 0.25, 0.6388]], "relaxed_in": "r²SCAN", "starting_structure": "a calculated one from the Alexandria database"}, "ground_state": {"method": "r²SCAN", "program": "dft", "energy_above_hull_meV_per_atom": 17}, "notes_on_the_results": {"notes": ["By their coarse meshes of k-points, the list's energies can be several meV off.", "The polarisation is averaged over about 0.1 eV, and is negative since it favours the minority spin.", "The magnetic order is undecided, since the lowest states are too close to rank with confidence. The values are for one of them. DFT often gives a metal weak moments that the real one lacks, so this one's may not be real.", "No state is clearly lower than this one, of those found from nine collinear starts. The list's distances and energies, per Co, are from rougher runs with fewer k-points, on the structure relaxed from parallel spins. With the full k-points, and relaxed only where that promised a gain, the best other state lies 1.2 meV per Co higher. One rougher run, whose opposed spins are slight within the atomic spheres, ended 0.3 meV per Co above parallel spins, and isn't counted among the other states."]}}